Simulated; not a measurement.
{"formula": "NaYMgWO6", "space_group": "P2_1", "property": "band gap under pressure", "method": {"name": "r²SCAN, from cells of slightly less and more volume with the shape and atoms relaxed, at 0 K", "program": "dft", "known_error": "In our tests of r²SCAN on nine mostly stiff crystals without moments, the gap's dE/d ln V was on average 1.0 eV from the measured one and its dE/dP 7 meV per GPa, though a soft crystal's error per GPa can be many times that."}, "notes": ["The slopes leave out spin–orbit coupling, which can change them.", "The remaining notes are on the crystal's structure and ground state.", "In a wide-gap oxide of Ti, V, Nb, Ta, Mo or W, the gap in r²SCAN is typically 0 to 15% below the measured edge of absorption, by our tests."], "values": {"gap_slope_with_pressure_meV_per_GPa": 12.0, "gap_slope_with_log_volume_eV": -1.69, "least_direct_gap_slope_with_log_volume_eV": -1.77, "hydrostatic_bulk_modulus_GPa": 141}, "structure": {"cell": {"a": 5.334, "b": 5.499, "c": 7.782, "beta": 90.32}, "sites": [["Na", "2a", 0.2471, 0, 0.0013], ["Y", "2a", 0.2636, 0.0967, 0.5007], ["Mg", "2a", 0.2499, 0.5414, 0.7527], ["W", "2a", 0.2392, 0.5346, 0.2363], ["O", "2a", 0.0529, 0.2153, 0.778], ["O", "2a", 0.075, 0.2346, 0.2172], ["O", "2a", 0.1469, 0.5009, 0.4955], ["O", "2a", 0.3272, 0.5637, 0.0117], ["O", "2a", 0.4418, 0.8129, 0.3132], ["O", "2a", 0.4665, 0.8375, 0.6868]], "relaxed_in": "r²SCAN", "starting_structure": "a calculated one from the Open Quantum Materials Database"}, "ground_state": {"method": "r²SCAN", "program": "dft", "energy_above_hull_meV_per_atom": 0, "band_gap_eV": 4.0, "band_gap_with_spin_orbit_eV": 3.91, "magnetic_order": "none"}, "notes_on_the_results": {"notes": ["With 2% less and more volume (steps of 0.02 in ln V), and the shape and atoms relaxed, the pressure changes by +2.95 and −2.68 GPa, which is a bulk modulus of 141 GPa. Each 1% of volume changes a by 0.32%, b by 0.32% and c by 0.37%, and the angles too.", "The r²SCAN gap changes by +34 meV when squeezed and by −33 meV when stretched, so dE/d ln V is −1.69 eV and dE/dP is 12.0 meV per GPa.", "The least direct gap changes by +36 meV when squeezed and by −35 meV when stretched, so its dE/d ln V is −1.77 eV and its dE/dP is 12.6 meV per GPa."]}, "run_times": {"this_property": ["r²SCAN relaxation in a fixed cell, 7 runs (20 atoms, 180 k-points): from 32 s (4 steps) to 46 s (6 steps) on 16 vCPUs (AMD EPYC), summing to 4.5 min.", "r²SCAN single point with band energies, 3 runs (20 atoms, 36 k-points, bands at 67 k-points): 11 to 15 s each on 16 vCPUs (AMD EPYC), summing to 39 s.", "Together these used 82 vCPU-minutes."]}}